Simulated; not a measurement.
{"material": "amorphous Hf₈₃Ta₁₇ oxide", "family": "amorphous high-κ oxides", "design": {"base": "Hf", "second": "Ta", "second_percent": 17, "third": null, "third_percent": 0, "fourth": null, "fourth_percent": 0, "nitrogen": 0}, "nominal_atomic_percent": {"Hf": 26.9, "O": 67.59, "Ta": 5.51}, "method": "One cell of this glass, which learned potentials quenched from the melt and DFT then relaxed. One cell's values scatter about the glass's. Springs kept the hot anions from pairing. So fast a quench leaves more disorder than a real glass has, and the composition may really crystallise or unmix. VASP then calculated the cells in r²SCAN+rVV10 at one k-point, without spin. A cell counts as relaxed if no force is over 0.15 eV/Å. A learned potential proposes how the ions follow a strain or a field, and directions in which it slides are pinned. That can leave one cell's modulus a fifth too high. The moduli are Voigt's averages, an upper bound. Neighbours are counted within 1.32 times the cation's usual distance to its three nearest anions, and their means are over the cations. The mean bond length averages each kind of bond's median. The formation energy is from the elements' crystals and molecules, whose runs had their own cutoff and k-meshes, with no correction. The electrons' responses are plain r²SCAN's. The spectrum is of independent electrons on a finer mesh, with the empty bands raised by HSE06's shift. Tauc's line is fitted where α is 30,000 to 200,000 per cm, and no gap is given where it ends well below the cells' lowest transitions. The index is at 633 nm, from ε∞ in a finite field, with that spectrum's dispersion.", "check_against_measurements": {"summary": "Against measurements on dense films and bulk glasses of oxides and oxynitrides, this method's mean error, and its root-mean-square error in a change, were: density 1% low and 5% (45 cases); Young's modulus 18% low and 21% (29 cases); index 1% high and 3% (34 cases); dielectric constant κ 3% low and 37% (76 cases); Tauc gap 13% low and 23% (31 cases, and 1 with no value). Over amorphous materials of all sorts, they were 1% high and 2% for 50 bond lengths, and 1% high and 13% for 53 coordination numbers. No formation energy or thermal conductivity was compared.", "properties": {"density": {"bar": "met", "least_change_taken_as_resolved": "12%"}, "Young's modulus": {"bar": "missed, with an error in a change of 21% (23% among films), against a bar of 11% and 64% for predicting no change", "least_change_taken_as_resolved": "26%"}, "refractive index": {"bar": "missed, with an error in a change of 4.1% among films, against a bar of 3.5% and 19% for predicting no change", "least_change_taken_as_resolved": "7%"}, "dielectric constant κ": {"bar": "missed, with an error in a change of 37% (45% among films), against a bar of 15% and 90% for predicting no change", "least_change_taken_as_resolved": "57%"}, "Tauc gap": {"bar": "missed, with an error in a change of 23%, against a bar of 9% and 39% for predicting no change", "least_change_taken_as_resolved": "26%"}, "mean bond length": {"bar": "missed, with an error in a change of 2.7% among films, against a bar of 2% and 22% for predicting no change", "least_change_taken_as_resolved": "4%"}, "mean coordination number": {"bar": "missed, with an error in a change of 13% (15% among films), against a bar of 10% and 69% for predicting no change", "least_change_taken_as_resolved": "17%"}}}, "atoms_in_the_cell": {"Hf": 27, "O": 69, "Ta": 6}, "density_g_per_cm3": 9.371, "youngs_modulus_gpa": 139.856, "mean_coordination": 6.424, "mean_bond_length_angstrom": 2.098, "formation_energy_ev_per_atom": -3.575, "bulk_modulus_gpa": 140.239, "shear_modulus_gpa": 52.428, "failures": [], "structure_from_the_learned_potential": {"cubic_cell_side_angstrom": 10.793, "positions_angstrom": {"Hf": [[3.55, 1.83, 9.768], [4.117, 2.153, 4.517], [1.043, 8.079, 5.274], [10.754, 0.53, 8.958], [7.103, 0.668, 9.516], [3.587, 9.203, 3.444], [0.495, 0.445, 4.428], [4.144, 5.645, 9.476], [2.524, 4.966, 4.679], [5.07, 3.219, 7.467], [3.705, 3.898, 1.617], [8.736, 9.671, 3.601], [10.669, 8.074, 9.31], [8.86, 2.882, 7.313], [5.463, 8.659, 1.098], [2.976, 8.869, 9.809], [2.188, 6.76, 1.54], [0.478, 4.096, 9.771], [4.113, 7.354, 6.862], [9.546, 1.552, 1.162], [7.144, 5.806, 7.146], [3.131, 10.507, 6.437], [7.839, 8.973, 7.416], [7.297, 0.978, 5.261], [10.789, 4.036, 2.804], [7.734, 3.946, 3.718], [1.67, 2.621, 6.983]], "O": [[3.378, 8.517, 1.407], [9.623, 3.339, 9.094], [9.042, 2.778, 2.746], [7.05, 0.026, 3.377], [4.7, 7.69, 10.288], [3.612, 3.724, 8.871], [4.828, 2.078, 0.859], [6.949, 7.24, 0.997], [6.403, 10.333, 0.416], [3.25, 8.62, 5.471], [2.016, 4.742, 2.632], [4.751, 10.382, 2.207], [0.827, 3.871, 4.758], [6.096, 2.263, 3.464], [8.111, 2.828, 5.354], [2.151, 1.459, 5.301], [5.537, 1.887, 6.007], [10.698, 3.505, 0.811], [7.738, 9.737, 5.6], [7.465, 1.78, 0.804], [6.961, 3.788, 7.669], [6.542, 4.963, 2.375], [6.142, 7.635, 6.91], [10.639, 1.638, 7.086], [2.604, 5.27, 0.065], [1.23, 10.061, 6.04], [0.531, 0.722, 0.294], [2.424, 2.67, 0.501], [2.112, 7.549, 3.495], [1.992, 10.433, 2.938], [9.35, 10.61, 2.003], [9.366, 0.671, 4.695], [9.079, 0.904, 9.971], [6.755, 5.437, 4.966], [1.931, 6.261, 6.086], [1.382, 2.209, 9.044], [7.802, 1.128, 7.445], [10.381, 6.706, 5.259], [5.492, 1.846, 9.029], [8.499, 7.812, 2.985], [9.529, 9.638, 8.441], [5.152, 4.537, 0.191], [9.202, 5.216, 3.234], [10.69, 9.291, 4.089], [3.069, 0.061, 10.724], [0.209, 6.23, 1.818], [3.018, 7.007, 8.542], [8.666, 7.138, 7.637], [4.218, 6.29, 5.032], [5.404, 7.979, 3.199], [10.707, 5.997, 9.124], [9.078, 4.868, 6.753], [4.135, 6.022, 2.074], [8.599, 5.188, 0.559], [9.506, 7.916, 0.205], [4.917, 5.4, 7.47], [3.398, 3.547, 5.993], [0.471, 7.801, 7.355], [4.307, 4.154, 3.687], [1.471, 7.81, 10.658], [0.559, 1.752, 2.681], [3.804, 9.307, 7.914], [0.914, 4.361, 7.564], [6.621, 5.897, 9.284], [4.204, 0.027, 4.732], [1.214, 9.754, 9.063], [3.181, 2.07, 2.744], [6.641, 9.772, 8.704], [3.267, 1.359, 7.689]], "Ta": [[10.685, 5.97, 6.985], [1.991, 0.977, 1.523], [6.807, 5.526, 0.293], [5.391, 6.074, 3.587], [6.069, 1.029, 1.865], [9.217, 6.767, 1.625]]}}, "structure_relaxed_by_dft": {"cubic_cell_side_angstrom": 10.749, "positions_angstrom": {"Hf": [[3.534, 1.814, 9.744], [4.109, 2.169, 4.508], [1.054, 8.077, 5.29], [10.719, 0.529, 8.905], [7.086, 0.661, 9.46], [3.588, 9.174, 3.431], [0.484, 0.481, 4.489], [3.934, 5.613, 9.439], [2.523, 4.983, 4.653], [5.054, 3.226, 7.462], [3.708, 3.879, 1.606], [8.706, 9.626, 3.595], [10.605, 8.032, 9.286], [8.843, 2.861, 7.252], [5.436, 8.604, 1.07], [2.942, 8.84, 9.783], [2.143, 6.733, 1.559], [0.475, 4.075, 9.75], [4.118, 7.337, 6.848], [9.499, 1.54, 1.139], [7.158, 5.787, 7.098], [3.166, 10.477, 6.422], [7.811, 8.94, 7.362], [7.24, 0.971, 5.222], [10.74, 4.011, 2.807], [7.668, 3.901, 3.676], [1.707, 2.639, 6.977]], "O": [[3.358, 8.482, 1.385], [9.587, 3.272, 9.05], [8.994, 2.749, 2.73], [7.022, 0.03, 3.326], [4.663, 7.561, 10.243], [3.504, 3.686, 8.8], [4.814, 2.122, 0.861], [6.923, 7.205, 0.989], [6.368, 10.291, 0.405], [3.243, 8.598, 5.456], [2.006, 4.716, 2.621], [4.718, 10.343, 2.174], [0.838, 3.861, 4.77], [6.076, 2.254, 3.459], [8.059, 2.816, 5.319], [2.2, 1.464, 5.295], [5.512, 1.912, 6.001], [10.655, 3.463, 0.82], [7.68, 9.692, 5.541], [7.43, 1.773, 0.76], [6.95, 3.773, 7.614], [6.468, 4.911, 2.323], [6.144, 7.612, 6.852], [10.634, 1.634, 6.99], [2.461, 5.21, 0.057], [1.251, 10.049, 6.068], [0.531, 0.709, 0.295], [2.409, 2.65, 0.51], [2.113, 7.504, 3.497], [1.988, 10.4, 2.987], [9.329, 10.552, 1.991], [9.298, 0.687, 4.683], [9.05, 0.858, 9.926], [6.72, 5.404, 4.921], [1.946, 6.248, 6.089], [1.368, 2.182, 9.014], [7.777, 1.101, 7.409], [10.372, 6.674, 5.214], [5.477, 1.862, 9.009], [8.43, 7.761, 3.011], [9.498, 9.592, 8.387], [5.085, 4.568, 0.094], [9.144, 5.179, 3.238], [10.645, 9.286, 4.127], [3.065, 0.056, 10.693], [0.184, 6.179, 1.831], [2.925, 7.027, 8.491], [8.688, 7.12, 7.538], [4.215, 6.279, 5.017], [5.375, 7.958, 3.16], [10.629, 5.966, 9.096], [9.056, 4.838, 6.704], [4.095, 6.001, 2.035], [8.548, 5.121, 0.596], [9.458, 7.869, 0.225], [4.902, 5.411, 7.522], [3.403, 3.575, 5.978], [0.478, 7.785, 7.325], [4.296, 4.153, 3.668], [1.447, 7.768, 10.631], [0.559, 1.757, 2.707], [3.83, 9.269, 7.899], [0.923, 4.358, 7.564], [6.843, 5.908, 9.187], [4.255, 0.03, 4.719], [1.218, 9.711, 9.035], [3.177, 2.068, 2.741], [6.62, 9.7, 8.684], [3.283, 1.353, 7.675]], "Ta": [[10.653, 5.951, 6.948], [1.968, 0.976, 1.55], [6.772, 5.51, 0.213], [5.379, 6.049, 3.552], [6.047, 1.01, 1.845], [9.133, 6.708, 1.642]]}}, "run_times": ["melt and quench on the learned potential PET-MAD-S 1.6, 4 runs (102 atoms): 4,979 to 10,414 s each on 4 vCPUs (AMD EPYC).", "r²SCAN+rVV10 relaxation in VASP, 6 runs (98 to 102 atoms): 305 to 1,358 s each on 16 vCPUs (AMD EPYC, Intel Xeon).", "r²SCAN response to a field in VASP, 4 runs (98 to 102 atoms): 807 to 1,181 s each on 16 vCPUs (Intel Xeon).", "r²SCAN+rVV10 force constants in VASP, 4 runs (98 to 102 atoms): 514 to 886 s each on 16 vCPUs (AMD EPYC, Intel Xeon).", "r²SCAN+rVV10 elastic constants in VASP, 6 runs (98 to 102 atoms): 824 to 1,423 s each on 16 vCPUs (AMD EPYC, Intel Xeon).", "HSE06 levels in VASP, 4 runs (98 to 102 atoms): 230 to 293 s each on 16 vCPUs (AMD EPYC, Intel Xeon).", "r²SCAN optical spectrum in VASP, 4 runs (98 to 102 atoms): 495 to 1,131 s each on 16 vCPUs (AMD EPYC, Intel Xeon).", "melt and quench on the learned potential PET-MAD-S 1.6 (with VASP's single points, to correct its pressure), 2 runs (98 to 99 atoms): 6,592 to 7,093 s each on 4 vCPUs (AMD EPYC)."]}